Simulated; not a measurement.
{"formula": "Sr3Te2S", "space_group": "I4/mmm", "property": "point defect", "of": {"defect": "S vacancy"}, "method": {"name": "r²SCAN+rVV10 supercell at one k-point, searched from several starting structures in PBEsol, corrected for its size, and set against HSE06's band edges", "program": "VASP 6.6.1, with our DFT code for the band edges and the permittivity, and pydefect 0.10.1 for the correction", "known_error": "Seven anion vacancies' levels were 0.6 eV from measured ones on average; formation energies were 0.5 eV off for Schottky and Frenkel pairs, nearly all in halides, and a like calculation of neutral oxygen vacancies was 0.8 eV off."}, "notes": ["Charges from +2 to 0 were calculated, in a supercell of 54 atoms whose images lie 13.7 Å apart. There, at one mean-value k-point, away from Γ, VASP relaxed seven defect structures with PBEsol, and then, with r²SCAN+rVV10, the best at each charge that the defect held. A relaxation stops, often at its first step in the second functional, once it is predicted to gain under 4 meV more in the first or 8 meV in the second, and that gain is counted. One that runs out of steps may have up to 50 meV left. The size correction (after Kumagai and Oba) uses a static permittivity of 10.3 to 15.3 by axis.", "The remaining notes are on the crystal's structure and ground state.", "The gap in r²SCAN+rVV10 is typically 20 to 30% too narrow, by our tests.", "With spin–orbit coupling a gap in r²SCAN+rVV10 is usually too narrow, so it needn't be nearer the real one than the gap without."], "caution": "Some of these results are doubtful; see the notes after them.", "values": {"host_band_gap_eV": 2.5, "stable_charges": [2, 1, 0], "further_charges_may_be_stable": true, "transition_levels": [{"charges": "+2/+1", "above_valence_band_eV": 1.21, "below_conduction_band_eV": 1.29}, {"charges": "+1/0", "above_valence_band_eV": 2.21, "below_conduction_band_eV": 0.3}], "formation_energy_with_fermi_level_at_valence_band_top_eV": {"+2": -3.28, "+1": -2.07, "0": 0.14}, "formation_energy_with_fermi_level_in_mid_gap_eV": -0.82, "growth_for_these_energies": {"favours_the_defect": "most", "chemical_potentials_from_elements_at_0_K_eV": {"S": -4.98}, "in_equilibrium_with": ["the phases into which the crystal would decompose, in its place", "elemental Sr", "solid SrS from the Materials Project"]}, "opposite_growth": {"chemical_potentials_from_elements_at_0_K_eV": {"S": -0.9}, "in_equilibrium_with": ["the phases into which the crystal would decompose, in its place", "elemental Te", "solid SrS from the Materials Project", "solid SrTe from the Materials Project"], "adds_to_formation_energy_eV": 4.08}, "unpaired_electrons": {"+2": 0, "+1": 1, "0": 0}, "capture_of_a_carrier": {"charge_before": 2, "captures": "electron", "zero_phonon_line_eV": 1.29, "relaxation_energy_eV": 0.47, "mean_phonon_energy_meV": 16, "huang_rhys_factor": 29.1, "classical_barrier_to_nonradiative_capture_eV": 0.37, "emission_peak_if_radiative_eV": 0.83, "emission_width_at_300_K_eV": 0.37}}, "structure": {"cell": {"a": 4.589, "c": 19.305}, "sites": [["Sr", "2a", 0, 0, 0], ["Sr", "4e", 0, 0, 0.3433], ["Te", "4e", 0, 0, 0.168], ["S", "2b", 0, 0, 0.5]], "relaxed_in": "r²SCAN+rVV10", "starting_structure": "a calculated one from the Alexandria database"}, "ground_state": {"method": "r²SCAN+rVV10", "program": "our DFT code", "energy_above_hull_meV_per_atom": 64, "magnetic_order": "none"}, "notes_on_the_results": {"notes": ["Aligned by the mean electrostatic potential, HSE06's valence-band top lies 0.28 eV below r²SCAN+rVV10's, and its conduction-band bottom 0.15 eV above r²SCAN+rVV10's, whose gap is 2.07 eV with the supercell's settings. These values leave out spin–orbit coupling, which narrows the ground state's gap by 0.26 eV. Unless it is said below, a deep level stays put while those edges move, so its depth changes by that edge's shift.", "At a charge of +2, its 6 nearest Sr (at first 3.03 to 3.24 Å away) move about 0.35 Å outwards. At a charge of +1, with one unpaired electron and 54% of the atoms' spin on six Sr, its 6 nearest Sr (at first 3.03 to 3.24 Å away) move about 0.2 Å outwards. At a charge of 0, its 6 nearest Sr (at first 3.03 to 3.24 Å away) move about 0.1 Å outwards.", "These energies put the crystal 64 meV per atom above its competing phases of other formulas, so it is taken as level with them, which narrows the chemical potentials' range or fixes them.", "At a charge of +2 the defect can capture an electron from the conduction-band bottom, which frees 1.29 eV. The atoms then move, by 3.8 amu^½ Å in mass-weighted distance, and give 0.47 eV to phonons, so the emission peaks at 0.83 eV. Of that relaxation, 0.23 eV is the correction for the cell's size, mostly for the ions' polarisation beyond it. The motion and its forces are only those within the cell. By the forces that set off that motion, the phonons' mean energy is 16 meV, and so the Huang–Rhys factor is 29. That makes the band 0.20 eV wide at half its height in the cold, and 0.37 eV at 300 K. The two states' parabolas cross 0.37 eV up, which is the classical barrier to capture without light. Any error in HSE06's gap passes into these energies. Stiff modes rule the phonons' mean energy, so the Huang–Rhys factor is a lower bound. In our tests in GaN, this method's emission peaks were 0.15 to 0.9 eV too low.", "No run was made at a negative charge, since the search stops where PBEsol shows no level of the defect's own for more electrons, so such a state isn't ruled out.", "With the Fermi level less than 2.07 eV above the valence-band top its energy is below zero, so it would form until it had pushed the Fermi level back. No growth is in equilibrium with so unstable a crystal. Its own atoms' chemical potentials are on average 0.06 eV higher than those that are used, and one element's may be many times that, which would shift the formation energies, but not the levels.", "HSE06 often makes so wide a gap too narrow, by a few tenths of an eV or, in the widest, by over 2 eV, so levels may lie further from one edge or both than is given, and one just inside the true gap may be missed. The edges' error also passes into the formation energies of charged states, and of those with a shallow or localised carrier."]}, "run_times": {"this_property": ["Our DFT code, r²SCAN single point, 2 runs (6 atoms): 5 s (75 k-points) and 7 s (243 k-points) on 4 vCPUs (AMD EPYC).", "Our DFT code, r²SCAN single point with band energies, 4 runs (6 atoms): from 5 s (75 k-points, bands at 6 k-points) to 10 s (75 k-points, bands at 50 k-points) on 4 vCPUs, summing to 30 s.", "Our DFT code, HSE06 single point with band energies (6 atoms, 75 k-points, bands at 3 k-points): 66 s on 16 vCPUs (Intel Xeon).", "Our DFT code, r²SCAN DFPT Γ-point phonons, permittivity and Born charges with their ground state (6 atoms, 72 k-points, further k-points of its own for the field's response): 26 s on 16 vCPUs (Intel Xeon).", "pydefect, finite-size charge corrections, 8 runs: 2 s each on 4 vCPUs (AMD EPYC), summing to 16 s.", "Its runs, timed or not, include those on the perfect crystal, and any on an element, but not those behind its hull of competing phases."]}}